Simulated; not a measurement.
{"formula": "MnAuAl", "space_group": "P6_3/mmc", "property": "relaxed structure and formation energy", "method": {"name": "r²SCAN", "program": "our DFT code", "known_error": "On magnetic metals in our tests, it missed measured formation enthalpies by 0.08 eV per atom and volumes by 2% on average. Its competing phases and elements may have used any of our builds. Put on one zero, their energies agreed within 0.13 meV per atom in nine of ten, but about one magnetic run in fifty ended in another state."}, "notes": ["A learned potential took the relaxation's first steps, and DFT finished it. No distortion of lower symmetry was looked for, except any that an order of spins or orbitals brings, so the crystal may be unstable against one.", "The values with spin–orbit coupling rest on a further run, with no atom moved and the spins started along c. All the others leave it out. In our tests on six compounds, our DFT code and VASP differed by 0.01 eV per atom on average in the coupling's effect on the formation energy.", "The hull is built from a list of measured and predicted phases of these elements, in the same method. Most of those were relaxed by a learned potential and then loosely by DFT, which in a few left the potential's cell as it was.", "In our tests the cohesive energies of 22 transition metals missed by 0.4 eV per atom on average, and a compound carries its elements' errors in proportion.", "The states at the Fermi level are averaged over about 0.1 eV.", "The formation energy is relative to antiferromagnetic δ-Mn (lower in r²SCAN than its usual form), fcc Au and fcc Al.", "Our list of phases has no other structure of this formula, so none was compared.", "r²SCAN can give a metal moments that are too large, or that the real one lacks, and can choose the wrong order.", "r²SCAN's large moments on Mn made several metals' volumes over 5% too large in our tests."], "caution": "Some of these results are doubtful; see the notes after them.", "structure": {"cell": {"a": 4.4, "c": 5.673}, "sites": [["Mn", "2a", 0, 0, 0], ["Au", "2c", "1/3", "2/3", 0.25], ["Al", "2d", "1/3", "2/3", 0.75]], "relaxed_in": "r²SCAN", "before_relaxation": {"source": "a calculated one from the Alexandria database", "space_group": "P6_3/mmc", "cell": {"a": 4.417, "c": 5.569}, "sites": [["Mn", "2a", 0, 0, 0], ["Au", "2c", "1/3", "2/3", 0.25], ["Al", "2d", "1/3", "2/3", 0.75]]}}, "values": {"formation_energy_eV_per_atom": -0.405, "energy_above_hull_meV_per_atom": 9, "cohesive_energy_eV_per_atom": 3.82, "band_gap_eV": 0.0, "states_at_fermi_level_per_eV_per_atom": 0.27, "unenhanced_sommerfeld_coefficient_mJ_per_K2_per_mol_of_atoms": 0.63, "density_g_per_cm3": 9.74, "volume_Å3_per_atom": 15.85, "magnetic_order": "antiferromagnetic", "kind_of_order_is_decided_in_this_method": true, "net_moment_μB_per_formula_unit": 0.0, "formation_energy_with_spin_orbit_eV_per_atom": -0.433, "band_gap_with_spin_orbit_eV": 0.0, "states_at_fermi_level_with_spin_orbit_per_eV_per_atom": 0.27, "dimensions_of_bonding": 3, "is_polar": false, "nearest_neighbours_Å": {"Au–Al": 2.54, "Mn–Mn": 2.84}, "neighbours": {"Mn": "2 Mn at 2.84 Å, 6 Al at 2.91 Å and 6 Au at 2.91 Å", "Au": "5 Al (3 at 2.54 and 2 at 2.84 Å) and 6 Mn at 2.91 Å", "Al": "5 Au (3 at 2.54 and 2 at 2.84 Å) and 6 Mn at 2.91 Å"}, "shortest_distances_of_other_pairs_Å": {"Au–Au": 3.81, "Al–Al": 3.81}, "lowest_mixture_of_other_formulas": [{"formula": "AuAl2", "space_group": "Fm-3m", "share_of_atoms": 0.5, "formation_energy_eV_per_atom": -0.483, "structure_is_from": "the Materials Project"}, {"formula": "Mn2Au", "space_group": "I4/mmm", "share_of_atoms": 0.5, "formation_energy_eV_per_atom": -0.344, "structure_is_from": "the Materials Project"}], "energy_above_that_mixture_meV_per_atom": 9}, "notes_on_the_results": {"notes": ["In its magnetic order, a distortion strains the crystal by up to 0.2% and shifts atoms by up to 0.01 Å, which is averaged out in the structure that is given.", "Its electrons could fill whole bands, but these overlap the next by at least 1.28 eV."]}, "run_times": {"relaxation_and_ground_state": ["The learned potential PET-OMat, first guess at the structure, which DFT may not use (6 atoms): 9 s on 4 vCPUs (AMD EPYC).", "Our DFT code, r²SCAN single point, 6 runs (spin-polarised): from 7 s (6 atoms, 108 k-points) to 20 s (12 atoms, 256 k-points, light settings) on 4 vCPUs (AMD EPYC), summing to 69 s.", "Our DFT code, r²SCAN single point, 5 runs (12 atoms, spin-polarised): from 9 s (224 k-points, light settings) to 14 s (256 k-points, light settings) on 16 vCPUs (AMD EPYC), summing to 54 s.", "Our DFT code, r²SCAN relaxation, 2 runs (spin-polarised, 6 steps): 11 s (6 atoms, 567 k-points) and 17 s (12 atoms, 480 k-points) on 16 vCPUs (AMD EPYC).", "Our DFT code, r²SCAN single point with band energies (12 atoms, 480 k-points, bands at 212 k-points, spin-polarised): 24 s on 16 vCPUs (AMD EPYC).", "Our DFT code, r²SCAN single point with density of states (12 atoms, 108 k-points, 864-point k-mesh for the density of states, spin-polarised): 17 s on 16 vCPUs (AMD EPYC).", "Our DFT code, r²SCAN+SOC single point with density of states (12 atoms, 108 k-points, 864-point k-mesh for the density of states): 47 s on 16 vCPUs (AMD EPYC).", "Together these used 51 vCPU-minutes."]}}